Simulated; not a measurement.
{"formula": "Li3Mn(PO4)2", "space_group": "C2/c", "property": "magnetic ground state among collinear orders", "method": {"name": "r²SCAN+U (U = 1.7 eV on Mn)", "program": "dft", "known_error": "On oxides and halides with a U in our tests, it told rightly whether a magnet has a net moment or is an antiferromagnet in 158 of 184, missed measured ordered moments by 0.3 μB on average, and gave an order to 10 of 11 that really have none. Its competing phases and elements may have used any of our builds. Put on one zero, their energies agreed within 0.13 meV per atom in nine of ten, but about one magnetic run in fifty ended in another state."}, "notes": ["The moments are spins alone, and a site's is that within a sphere whose radius is about 0.4 of its atom's shortest bond.", "In our tests on oxides, the gap in r²SCAN with a U missed measured ones by 0.5 eV on average, and was about as often too wide as too narrow."], "caution": "Some of these results are doubtful; see the notes after them.", "structure": {"cell": {"a": 8.868, "b": 4.66, "c": 13.638, "beta": 99.76}, "sites": [["Li", "4e", 0, 0.0146, 0.25], ["Li", "8f", 0.1672, 0.4931, 0.6643], ["Mn", "4a", 0, 0, 0], ["P", "8f", 0.1569, 0.4952, 0.3833], ["O", "8f", 0.0379, 0.264, 0.8586], ["O", "8f", 0.1099, 0.3196, 0.4683], ["O", "8f", 0.1676, 0.3004, 0.294], ["O", "8f", 0.1843, 0.1418, 0.0839]], "relaxed_in": "r²SCAN+U (U = 1.7 eV on Mn)", "starting_structure": "a calculated one from the Alexandria database"}, "values": {"magnetic_order": "ferromagnetic", "kind_of_order_is_decided_in_this_method": false, "net_moment_μB_per_formula_unit": 4.0, "magnetisation_T": 0.34, "site_moments_μB": {"Mn": 3.28}, "list_of_orders": [{"order": "spins opposed in none of the Mn–Mn pairs at 4.66 Å, none at 5.01 Å and all at 6.82 Å", "energy_meV_per_magnetic_atom": -0.1}, {"order": "spins opposed in none of the Mn–Mn pairs at 4.66 Å, none at 5.01 Å and half at 6.82 Å", "energy_meV_per_magnetic_atom": 0.0}, {"order": "parallel spins", "energy_meV_per_magnetic_atom": 0}, {"order": "spins opposed in all of the Mn–Mn pairs at 4.66 Å, half at 5.01 Å and half at 6.82 Å", "energy_meV_per_magnetic_atom": 0.0}]}, "ground_state": {"method": "r²SCAN+U", "program": "dft", "energy_above_hull_meV_per_atom": 19}, "notes_on_the_results": {"notes": ["By their coarse meshes of k-points, the list's energies can be several meV off.", "The magnetic order is undecided, since the lowest states are too close to rank with confidence. One of them has opposed spins and no net moment, and the values are for another.", "No state is clearly lower than this one, of those found from 11 collinear starts. The list's distances and energies, per Mn, are from rougher runs with fewer k-points, on the structure relaxed from parallel spins. With the full k-points, and relaxed only where that promised a gain, the best other state lies 0.1 meV per Mn lower. That is so slight that parallel spins are shown by convention. The gap depends on the order: in r²SCAN+U and on the same k-points, another state, with opposed spins and no net moment, has a gap that is 0.06 eV wider. In the rougher runs, an opposed order at +1.4 meV per Mn has a gap in r²SCAN+U that is 0.22 eV wider than parallel spins'. The list leaves out further states, from +1.0 up.", "The electrons with a U may settle in several states, and this is the lowest that a search found in this cell."]}}